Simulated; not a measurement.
{"formula": "Na5CoO2S", "space_group": "P4/mmm", "property": "orbital make-up of the electronic states", "method": {"name": "r²SCAN, with Löwdin's projections of the states", "program": "our DFT code", "known_error": "In our tests on 61 crystals, our DFT code and VASP agreed within 0.05 eV on a centre and 1 point on a share nine times in ten, but another choice of orbitals often changes a share by 10 to 60% of itself, and typically moves a centre by 0.1 eV, or by 0.3 for an early metal's d and 0.7 for a metal's p."}, "notes": ["Our DFT code projects the states on free atoms' orbitals, made orthogonal by Löwdin's method, and our own script averages over energy, so counts and shares are approximate.", "A shell's centre is the mean energy of the middle 80% of its filled states, over all its element's atoms, and its marks are the means around their 10% and 90% points. Its count includes its share of the bonds, so a formally empty shell has one too.", "What a shell has below the lowest energy that is counted, as in the 2s bands of N, O and F, is left out, so its count can be short.", "Energies are from the valence-band top, and states are counted down to −12 eV. A shell may have gaps between its marks, so its centre is a mean and needn't be a level. Weight in a distant band can pull a mark far out, and the centre too.", "The shares of the highest filled and the lowest empty state are means over any states that are degenerate with them. Those within 0.3 eV can differ, since a flatter band nearby can outweigh that state.", "The remaining notes are on the crystal's structure and ground state.", "r²SCAN can choose the wrong magnetic order, or give one to a crystal that really has none.", "r²SCAN puts the magnetic metals Cr, Fe and Co too low in energy beside many of their compounds, so this crystal's energy above the hull may be too high."], "caution": "Some of these results are doubtful; see the notes after them.", "structure": {"cell": {"a": 4.558, "c": 7.973}, "sites": [["Na", "1a", 0, 0, 0], ["Na", "4i", 0, 0.5, 0.2479], ["Co", "1b", 0, 0, 0.5], ["O", "2g", 0, 0, 0.2815], ["S", "1c", 0.5, 0.5, 0]], "relaxed_in": "r²SCAN", "starting_structure": "a measured one from the Crystallography Open Database"}, "values": {"filled_shells": {"Co 3d": {"electrons_per_atom": 7.5, "centre_eV": -1.79, "lower_mark_eV": -5.4, "upper_mark_eV": -0.1}, "O 2p": {"electrons_per_atom": 5.3, "centre_eV": -4.12, "lower_mark_eV": -5.6, "upper_mark_eV": -2.3}, "S 3p": {"electrons_per_atom": 5.4, "centre_eV": -2.47, "lower_mark_eV": -3.1, "upper_mark_eV": -2.1}}, "shares_within_0.3_eV_of_the_valence_band_top_percent": {"Co 3d": 96, "the rest": 4}, "shares_within_0.3_eV_of_the_conduction_band_bottom_percent": {"O 2p": 13, "Co 3d": 4, "S 3p": 2, "the rest": 81}, "shares_of_the_highest_filled_state_percent": {"Co 3d": 98, "the rest": 2}, "shares_of_the_lowest_empty_state_percent": {"O 2p": 14, "the rest": 86}}, "ground_state": {"method": "r²SCAN", "program": "our DFT code", "energy_above_hull_meV_per_atom": 6, "magnetic_order": "antiferromagnetic"}, "notes_on_the_results": {"notes": ["The rest of the states lies in shells that aren't named, such as most elements' outer s, or in no orbital, as between the atoms. At the conduction-band bottom it is so large that the named shells are a poor description. Most metals' empty p shells aren't projected on, so their neighbours' counts and shares take in part of that weight.", "The remaining notes are on the crystal's structure and ground state.", "Without a U, the gap in r²SCAN of a compound with moments on an open d shell can be several times too narrow."]}, "run_times": {"this_property": ["Our DFT code, r²SCAN single point with density of states (18 atoms, 5×5×5 k-mesh, 10×10×10 k-mesh for the density of states, spin-polarised): 30 s on 16 vCPUs (AMD EPYC)."]}}